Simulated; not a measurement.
{"material": "amorphous SiO₂/largely crystalline HfO₂ with an oxide layer of 75% P and 25% Nb", "family": "dipole layers between amorphous silica and largely crystalline hafnia", "design": {"dopant": "Nb", "codopant": "P", "share": 75}, "added_cations_1e14_per_cm2": {"Nb": 1.81, "P": 5.44}, "method": "Learned potentials made this structure. NEP89 quenched the two films, and PET-MAD relaxed them, and then, with every mass set to 25 u, melted the middle of the stack at 5000 K, held it at 3200 K for 4.5 ps, cooled it to 1400 K in 9 ps and then to 100 K, and relaxed it. r²SCAN at 500 eV (PAW, Γ point, dipole correction) then relaxed it for up to 12 steps, towards 0.12 eV/Å. Atoms tagged 0 stayed where the potentials put them, and those tagged 2 moved as one body. The undoped stacks' and crystalline oxides' values were calculated beforehand in the DFT code, with the same PAW files. A threshold shift is the vacuum step of a blank, which is the same stack with a layer of HfO₂, less this stack's. Each film's order is measured by the strongest Bragg peak of its outermost 12 cations, which is 1 in a perfect crystal. With only that many atoms, even a glass has a sizeable peak by chance. They are mostly atoms that are held during the melt, so either film can be less ordered nearer the layer. A cell counts only if a chain of bonds to oxygen joins the silica to the hafnia. By our own rule, a bond is within 1.25 times the sum of two covalent radii, or 3.1 Å for Ag, Cd, Hg, Tl, Pb, Bi and Po. This test wasn't applied to the blank's cells, or to those of the check against measurements. In trials with P alone, no chain of bonds joined the silica to the hafnia in 3 of 16 cells. The shift of such a cell is that of two separate faces with the oxide between them, and not of a bonded gate stack.", "check_against_measurements": "This method missed its check: for six elements, differences between mean shifts were 0.32 V off, where 0.25 was allowed and predicting no change gives 0.44. That supports a large change's direction, and not its size. The other quantities are unchecked. No measured shift was compared for Nb. No measured shift was compared for P.", "limits": "There is no silicon channel, gate metal or fixed charge, and the layer was put at the interface by hand. The potentials have no explicit long-range electrostatics. PET-MAD's energies favour large dipoles more than r²SCAN's do, so it probably exaggerates differences between layers. The slab's free faces can set its gap. The melt's height is fixed by an assumed volume for each oxide, which the added thickness mostly repeats.", "zero_of_the_shifts": "The blank only adds HfO₂ to HfO₂, which should shift nothing, yet its vacuum step lies 0.26 ± 0.05 V from that of the stack with no layer, for an unknown cause. So the zero of these shifts is unsure by about that much, and those from the blank were mostly more negative than the measured ones.", "threshold_shift_of_all_cells_V": {"mean": -0.595, "standard_error": 0.086, "cells": 114, "mean_from_the_stack_with_no_layer": -0.318}, "r2SCAN": {"vacuum_step_hafnia_less_silica_eV": -0.452, "slab_gap_eV": 3.567, "highest_filled_state_shares": {"O": 0.96, "Si": 0.0, "Hf": 0.04, "Nb": 0.0, "P": 0.0}, "lowest_empty_state_shares": {"O": 0.33, "Si": 0.02, "Hf": 0.0, "Nb": 0.64, "P": 0.01}, "threshold_shift_V": -1.141, "largest_force_left_eV_per_angstrom": 0.092, "dopants": {"Nb": {"effective_coordination_number": 3.86, "oxygen_bond_angstrom": 1.855, "share_of_its_oxygens_on_Si": 0.22, "share_of_its_oxygens_on_Hf": 0.33}, "P": {"effective_coordination_number": 3.93, "oxygen_bond_angstrom": 1.535, "share_of_its_oxygens_on_Si": 0.22, "share_of_its_oxygens_on_Hf": 0.57}}, "strongest_Bragg_peak_of_the_outermost": {"Hf": 1.0, "Si": 0.46}, "fewest_bonds_to_cut_to_part_the_films": 4, "Si_O_Si_bridges": 44, "oxygens_on_one_Si": 8, "O_O_bonds": 0}, "structure_from_the_learned_potentials": {"cell_angstrom": [10.5, 10.5, 30.0], "elements": "O O O Si O Si O Si O O O Si Si O Si O Si O O Si O O O Si Si O O O Si Si O Si O Si O Si O Si O Si O O Si O Si O O O O Si O O O O O O O O O O Si O Si O Si O O O O O Si O O O O O Hf O Hf Hf Hf Hf O O O O Hf O O Hf O O Hf O O Hf O O Hf O O O Hf O O O O Hf O Hf Hf O O O Hf O Hf O Hf O Hf O O Hf O O O O O O O O O O Hf Hf O Hf O Hf O O Hf O O O O Nb O O P P O O P O O O P O O O P P O O O O O Nb O O", "tags": "0001011001011100000101101101110001101010100110110100101011000011010100011111211122112121222222122211211121212212221112121112222121121121221221121111111111111111111111111111", "positions_angstrom": [[5.747, 2.725, 7.522], [1.735, 3.892, 5.554], [0.318, 4.396, 7.7], [6.29, 3.051, 8.997], [6.294, 5.914, 7.382], [4.811, 3.9, 11.383], [1.278, 4.203, 10.251], [0.259, 4.372, 6.073], [9.318, 0.576, 5.292], [10.022, 6.576, 12.192], [5.131, 6.697, 5.286], [9.58, 9.77, 10.609], [0.473, 5.09, 9.171], [9.836, 4.063, 12.121], [8.843, 1.992, 5.952], [10.344, 5.91, 5.669], [7.461, 5.685, 8.484], [9.013, 8.357, 5.932], [1.593, 8.544, 7.656], [6.533, 9.156, 10.874], [6.5, 4.325, 5.331], [5.546, 8.888, 9.647], [9.703, 9.947, 12.21], [5.953, 2.95, 5.933], [1.438, 8.098, 9.194], [6.411, 7.857, 11.892], [3.918, 0.04, 8.519], [9.521, 5.416, 10.004], [0.401, 6.151, 13.53], [4.158, 8.942, 8.865], [9.634, 3.344, 5.462], [9.035, 6.769, 6.134], [1.346, 0.962, 8.324], [1.676, 3.958, 11.821], [5.656, 2.695, 12.094], [6.416, 5.857, 5.753], [0.237, 8.765, 10.051], [2.049, 9.017, 6.173], [6.841, 1.841, 9.929], [10.226, 0.905, 8.355], [6.91, 6.471, 9.775], [4.352, 7.884, 7.625], [3.193, 3.701, 6.282], [1.207, 6.506, 9.101], [6.542, 6.341, 11.333], [0.735, 9.336, 5.316], [2.909, 8.44, 9.81], [5.31, 5.414, 11.76], [9.304, 1.963, 7.521], [6.638, 1.525, 11.529], [8.743, 6.346, 7.706], [9.842, 10.011, 7.628], [7.829, 5.516, 11.929], [4.4, 3.028, 5.368], [8.064, 9.241, 10.333], [3.531, 5.275, 6.763], [5.052, 3.747, 9.784], [1.224, 2.467, 12.291], [7.236, 1.981, 5.617], [2.794, 10.474, 6.281], [9.833, 9.723, 6.028], [7.792, 6.409, 5.178], [8.742, 0.285, 13.272], [7.996, 1.463, 12.401], [3.943, 6.858, 6.389], [9.774, 0.727, 9.894], [7.516, 4.09, 8.801], [1.533, 2.663, 15.125], [2.828, 7.73, 5.575], [3.059, 2.506, 7.404], [2.815, 0.906, 7.633], [6.036, 0.009, 11.613], [3.901, 0.672, 15.736], [3.239, 0.187, 20.43], [2.357, 8.025, 21.177], [7.569, 3.733, 19.32], [0.546, 5.567, 24.391], [9.795, 5.486, 20.533], [0.564, 3.846, 20.636], [0.547, 7.135, 20.632], [2.297, 8.231, 23.286], [7.545, 5.568, 24.391], [1.52, 5.139, 12.978], [2.832, 0.465, 13.492], [7.546, 6.82, 22.808], [5.678, 8.466, 21.077], [9.295, 8.231, 23.289], [6.205, 10.045, 16.564], [7.543, 4.096, 23.004], [5.792, 2.98, 23.293], [0.544, 9.346, 23.004], [9.294, 4.42, 24.818], [7.546, 0.315, 24.397], [7.543, 1.569, 22.816], [5.419, 7.321, 16.167], [0.545, 0.314, 24.398], [5.8, 9.668, 24.819], [2.295, 4.418, 24.821], [3.909, 8.875, 20.169], [1.832, 5.458, 20.599], [7.548, 9.348, 23.0], [9.329, 8.187, 21.168], [7.653, 5.225, 20.707], [9.872, 0.957, 14.242], [5.79, 1.612, 24.77], [5.272, 1.201, 18.977], [2.293, 6.86, 24.759], [7.54, 4.045, 17.275], [5.795, 6.863, 24.761], [4.044, 5.567, 24.389], [6.428, 8.708, 15.159], [4.042, 4.094, 23.001], [9.293, 9.666, 24.822], [9.296, 1.61, 24.77], [3.941, 5.571, 20.939], [6.63, 2.3, 16.702], [7.602, 8.6, 20.203], [2.292, 1.608, 24.772], [10.108, 9.426, 17.873], [5.792, 4.422, 24.815], [3.998, 7.093, 17.433], [5.832, 2.534, 21.229], [5.777, 5.172, 21.325], [2.293, 2.977, 23.296], [0.545, 6.819, 22.806], [4.045, 6.82, 22.806], [2.297, 9.665, 24.817], [4.042, 3.86, 19.474], [9.297, 6.861, 24.763], [7.302, 0.022, 20.472], [4.199, 6.771, 19.466], [0.545, 1.567, 22.814], [2.33, 2.937, 21.214], [1.141, 7.531, 14.054], [9.293, 2.979, 23.295], [4.019, 1.924, 20.602], [4.042, 1.568, 22.814], [5.798, 8.231, 23.287], [9.256, 2.996, 21.234], [4.047, 0.315, 24.397], [4.05, 9.347, 23.003], [0.648, 8.278, 18.996], [7.639, 1.869, 20.555], [0.545, 4.094, 23.004], [3.977, 2.736, 17.235], [8.339, 9.007, 18.374], [8.694, 5.83, 16.974], [5.326, 1.131, 17.154], [4.564, 9.228, 14.252], [3.287, 3.808, 11.783], [8.485, 5.906, 15.454], [4.184, 4.08, 17.914], [9.278, 2.917, 17.135], [5.58, 4.68, 17.611], [9.304, 5.311, 11.555], [0.091, 8.534, 16.092], [0.542, 2.889, 18.886], [7.338, 6.694, 19.585], [1.41, 8.14, 15.46], [9.077, 1.287, 19.06], [3.857, 8.925, 18.184], [7.935, 7.24, 14.961], [3.499, 10.219, 14.647], [10.033, 2.012, 18.098], [0.264, 0.834, 17.406], [2.278, 7.242, 16.269], [9.903, 5.7, 14.728], [7.607, 4.682, 15.196], [2.157, 9.502, 15.23], [1.154, 1.555, 13.904], [7.695, 9.873, 14.054], [3.184, 5.139, 17.488]]}, "structure_after_r2SCAN": {"cell_angstrom": [10.5, 10.5, 30.0], "elements": "O O O Si O Si O Si O O O Si Si O Si O Si O O Si O O O Si Si O O O Si Si O Si O Si O Si O Si O Si O O Si O Si O O O O Si O O O O O O O O O O Si O Si O Si O O O O O Si O O O O O Hf O Hf Hf Hf Hf O O O O Hf O O Hf O O Hf O O Hf O O Hf O O O Hf O O O O Hf O Hf Hf O O O Hf O Hf O Hf O Hf O O Hf O O O O O O O O O O Hf Hf O Hf O Hf O O Hf O O O O Nb O O P P O O P O O O P O O O P P O O O O O Nb O O", "tags": "0001011001011100000101101101110001101010100110110100101011000011010100011111211122112121222222122211211121212212221112121112222121121121221221121111111111111111111111111111", "positions_angstrom": [[5.747, 2.725, 7.522], [1.735, 3.892, 5.554], [0.318, 4.396, 7.7], [6.338, 3.006, 8.993], [6.294, 5.914, 7.382], [4.967, 3.829, 11.409], [1.399, 4.109, 10.201], [0.259, 4.372, 6.073], [9.318, 0.576, 5.292], [10.22, 6.47, 12.188], [5.131, 6.697, 5.286], [9.664, 9.726, 10.591], [0.558, 5.041, 9.182], [9.855, 3.96, 12.099], [8.843, 1.992, 5.952], [10.344, 5.91, 5.669], [7.461, 5.685, 8.484], [9.013, 8.357, 5.932], [1.593, 8.544, 7.656], [6.588, 9.138, 10.891], [6.5, 4.325, 5.331], [5.595, 8.899, 9.648], [9.954, 9.908, 12.16], [5.953, 2.95, 5.933], [1.494, 8.048, 9.181], [6.449, 7.832, 11.904], [3.918, 0.04, 8.519], [9.621, 5.37, 10.006], [0.671, 6.027, 13.468], [4.196, 8.947, 8.873], [9.634, 3.344, 5.462], [9.035, 6.769, 6.134], [1.346, 0.962, 8.324], [1.849, 3.784, 11.745], [5.9, 2.691, 12.103], [6.416, 5.857, 5.753], [0.264, 8.695, 9.99], [2.049, 9.017, 6.173], [6.937, 1.793, 9.888], [10.226, 0.905, 8.355], [6.942, 6.465, 9.783], [4.352, 7.884, 7.625], [3.193, 3.701, 6.282], [1.314, 6.449, 9.09], [6.626, 6.318, 11.352], [0.735, 9.336, 5.316], [2.951, 8.424, 9.805], [5.418, 5.356, 11.78], [9.304, 1.963, 7.521], [6.814, 1.484, 11.508], [8.743, 6.346, 7.706], [9.842, 10.011, 7.628], [7.961, 5.578, 11.926], [4.4, 3.028, 5.368], [8.133, 9.198, 10.39], [3.531, 5.275, 6.763], [5.124, 3.691, 9.802], [1.336, 2.31, 12.196], [7.236, 1.981, 5.617], [2.794, 10.474, 6.281], [9.833, 9.723, 6.028], [7.792, 6.409, 5.178], [8.986, 0.227, 13.22], [8.193, 1.364, 12.329], [3.943, 6.858, 6.389], [9.794, 0.693, 9.885], [7.516, 4.09, 8.801], [1.783, 2.666, 14.954], [2.828, 7.73, 5.575], [3.059, 2.506, 7.404], [2.815, 0.906, 7.633], [6.126, 0.008, 11.61], [4.296, 0.422, 15.703], [3.886, -0.142, 20.271], [2.966, 7.651, 21.009], [8.134, 3.333, 19.156], [1.161, 5.178, 24.228], [10.388, 5.109, 20.398], [1.17, 3.484, 20.47], [1.139, 6.775, 20.462], [2.912, 7.843, 23.123], [8.16, 5.179, 24.228], [1.708, 4.979, 12.855], [3.126, 0.396, 13.496], [8.162, 6.431, 22.644], [6.274, 8.1, 20.925], [9.91, 7.842, 23.126], [6.646, 9.739, 16.44], [8.159, 3.707, 22.84], [6.408, 2.591, 23.13], [1.16, 8.958, 22.84], [9.909, 4.031, 24.655], [8.162, -0.073, 24.234], [8.158, 1.18, 22.652], [5.748, 7.057, 15.921], [1.16, -0.074, 24.234], [6.415, 9.28, 24.655], [2.91, 4.029, 24.657], [4.499, 8.53, 20.024], [2.431, 5.098, 20.427], [8.163, 8.96, 22.836], [9.936, 7.816, 21.019], [8.237, 4.825, 20.581], [10.085, 0.912, 14.208], [6.405, 1.223, 24.606], [5.904, 0.953, 18.81], [2.909, 6.471, 24.595], [8.047, 3.705, 17.138], [6.41, 6.474, 24.598], [4.659, 5.179, 24.226], [6.765, 8.477, 14.983], [4.657, 3.706, 22.838], [9.908, 9.278, 24.658], [9.912, 1.221, 24.606], [4.539, 5.256, 20.766], [7.134, 2.007, 16.45], [8.192, 8.192, 20.077], [2.908, 1.219, 24.608], [10.616, 9.261, 17.889], [6.408, 4.033, 24.652], [4.416, 6.81, 17.264], [6.464, 2.159, 21.073], [6.362, 4.796, 21.191], [2.908, 2.588, 23.132], [1.16, 6.43, 22.642], [4.661, 6.431, 22.642], [2.913, 9.277, 24.653], [4.617, 3.553, 19.343], [9.913, 6.472, 24.6], [7.918, -0.356, 20.259], [4.794, 6.445, 19.282], [1.16, 1.179, 22.65], [2.921, 2.561, 21.045], [1.474, 7.37, 13.966], [9.908, 2.591, 23.131], [4.631, 1.598, 20.453], [4.657, 1.18, 22.65], [6.413, 7.843, 23.123], [9.878, 2.586, 21.052], [4.662, -0.074, 24.233], [4.665, 8.959, 22.839], [1.208, 8.028, 18.888], [8.243, 1.478, 20.385], [1.16, 3.706, 22.84], [4.49, 2.456, 17.112], [8.89, 8.619, 18.252], [9.087, 5.558, 16.917], [5.831, 0.87, 16.994], [4.904, 9.104, 14.084], [3.45, 3.596, 11.763], [8.849, 5.704, 15.411], [4.716, 3.796, 17.788], [9.796, 2.592, 16.992], [6.111, 4.379, 17.474], [9.42, 5.251, 11.567], [0.506, 8.342, 16.07], [1.123, 2.577, 18.681], [7.933, 6.29, 19.466], [1.788, 7.94, 15.389], [9.808, 0.802, 18.813], [4.354, 8.617, 18.049], [8.319, 7.053, 14.934], [3.84, 10.058, 14.564], [10.669, 1.691, 17.848], [0.914, 0.596, 17.063], [2.673, 7.0, 16.138], [10.276, 5.532, 14.706], [8.001, 4.484, 15.081], [2.544, 9.281, 15.126], [1.397, 1.447, 13.856], [7.958, 9.728, 13.908], [3.689, 4.83, 17.37]]}, "notes_on_the_results": {"note": "This is one small cell. Its step scatters from cell to cell by 0.6 to 1.2 V, depending on the layer, so only the mean of many is a prediction. A state's shares are as the DFT code divides it among the atoms, and another division would give other shares. In 30 of the 114 cells in the mean, cutting 3 bonds or fewer would part the two films. The other 84 have a mean shift of −0.62 ± 0.10 V."}, "run_times": ["melt and quench of 2 cells with the learned potential PET-MAD, 64 runs (172 atoms): 2,128 to 6,033 s each on 4 vCPUs (AMD EPYC, Intel Xeon).", "r²SCAN relaxation, 127 runs (172 atoms): 105 to 955 s each on 16 vCPUs (AMD EPYC, Intel Xeon).", "HSE06 single point, 3 runs (172 atoms): 422 to 523 s each on 16 vCPUs (AMD EPYC, Intel Xeon)."]}